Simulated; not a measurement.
{"material": "amorphous Ge₃₂Te₄₀Se₂₈", "family": "selector and phase-change alloys", "design": {"base": "Ge", "second": "Te", "second_percent": 40, "third": "Se", "third_percent": 28, "fourth": null, "fourth_percent": 0}, "nominal_atomic_percent": {"Ge": 32.0, "Se": 28.0, "Te": 40.0}, "method": "A learned potential (a NEP) cooled 6 melts of about 100 atoms (starting temperature 1200 K) at 0.7 K/ps, under 0.3 GPa, and another, PET-MAD, annealed them. r²SCAN+rVV10 then relaxed each glass's atoms and volume at 0 K. The melts were cooled under a load, which was chosen to bring six trial glasses near their measured densities. So fast a quench leaves more disorder than a real glass has, and the composition may really crystallise or unmix. VASP then calculated the cells in r²SCAN+rVV10 at one k-point, without spin. A cell counts as relaxed if no force is over 0.15 eV/Å. A learned potential proposes how the ions follow a strain or a field, and directions in which it slides are pinned. That can leave one cell's modulus a fifth too high. The moduli are Voigt's averages, an upper bound. Neighbours are counted within 0.4 Å of the sum of their covalent radii but not across four-membered rings, and their means are over the atoms. The mean bond length averages each kind of bond's median. The formation energy is from the elements' crystals and molecules, whose runs had their own cutoff and k-meshes, with no correction. The electrons' responses are plain r²SCAN's. The spectrum is of independent electrons on a finer mesh, with the empty bands raised by HSE06's shift. Tauc's line is fitted where α is 100,000 to 400,000 per cm. The index is at 1550 nm, from that spectrum alone. The index leaves out the defects' absorption, below the Tauc gap or under 0.25 eV in r²SCAN. A nearly gapless cell's index can be a fifth from the others'.", "check_against_measurements": {"summary": "Against measurements on chalcogenide films and glasses, this method's mean error, and its root-mean-square error in a change, were: density 3% low and 4% (32 cases, and 1 with no value); Young's modulus 14% low and 20% (32 cases); index 7% high and 11% (18 cases); dielectric constant κ 4% high and 24% (8 cases, and 2 with no value); Tauc gap 22% low and 29% (27 cases). Over amorphous materials of all sorts, they were 1% high and 2% for 50 bond lengths, and 1% high and 13% for 53 coordination numbers. Between like materials the Tauc gap did no better than predicting no change. There were too few cases to judge dielectric constant κ. No formation energy or thermal conductivity was compared.", "properties": {"density": {"bar": "met", "least_change_taken_as_resolved": "10%"}, "Young's modulus": {"bar": "missed, with an error in a change of 20%, against a bar of 13% and 44% for predicting no change", "least_change_taken_as_resolved": "22%"}, "refractive index": {"bar": "missed, with an error in a change of 11%, against a bar of 3.5% and 22% for predicting no change", "least_change_taken_as_resolved": "13%"}, "mean bond length": {"bar": "missed, with an error in a change of 2.7% among films, against a bar of 2% and 22% for predicting no change", "least_change_taken_as_resolved": "4%"}, "mean coordination number": {"bar": "missed, with an error in a change of 13% (15% among films), against a bar of 10% and 69% for predicting no change", "least_change_taken_as_resolved": "17%"}}, "failed": {"Tauc gap, between like materials": "an error in a change of 29%, against a bar of 9% and 24% for predicting no change"}}, "remarks": ["Tauc's line is fitted to the cells' mean r²SCAN spectrum of independent electrons, raised by that much, where α is 100,000 to 400,000 cm⁻¹."], "density_g_per_cm3": {"mean": 4.926, "standard_error": 0.033, "cells": 6}, "youngs_modulus_gpa": {"mean": 18.619, "standard_error": 0.78, "cells": 6}, "refractive_index": {"mean": 3.565, "standard_error": 0.079, "cells": 4}, "static_dielectric_constant": {"mean": 18.517, "standard_error": 1.623, "cells": 4}, "tauc_gap_ev": {"mean": 0.809, "standard_error": 0.037, "cells": 4}, "mean_coordination": {"mean": 2.657, "standard_error": 0.012, "cells": 6}, "mean_bond_length_angstrom": {"mean": 2.547, "standard_error": 0.003, "cells": 6}, "formation_energy_ev_per_atom": {"mean": -0.046, "standard_error": 0.002, "cells": 6}, "reuss_lower_bound_on_youngs_modulus_gpa": 16.309, "neighbours": {"Ge": {"Ge": {"number": 0.135, "median_distance_angstrom": 2.542}, "Se": {"number": 1.74, "median_distance_angstrom": 2.393}, "Te": {"number": 1.891, "median_distance_angstrom": 2.635}}, "Se": {"Ge": {"number": 1.988, "median_distance_angstrom": 2.393}, "Te": {"number": 0.077, "median_distance_angstrom": 2.576}}, "Te": {"Ge": {"number": 1.512, "median_distance_angstrom": 2.635}, "Se": {"number": 0.054, "median_distance_angstrom": 2.576}, "Te": {"number": 0.617, "median_distance_angstrom": 2.808}}}, "spectrum": {"note": "Near and below the gap it includes the defect states that so fast a quench leaves.", "photon_energy_ev": [0.3, 0.8, 1.3, 1.8, 2.3, 2.8, 3.3, 3.8], "epsilon_2": [0.0, 0.785, 3.661, 7.073, 9.338, 9.791, 9.762, 9.604]}, "notes_on_the_results": {"remarks": ["HSE06's highest filled and lowest empty levels at Γ, which may be a defect's, lie 0.88, 1.02, 0.71, 0.90 eV apart in the cells. It puts the six levels on each side of the gap 0.38 eV further apart, on average, than r²SCAN does.", "The cells' own indices are 3.455, 3.405, 3.660, 3.730, and those cells' mean density is 4.951 g/cm³."]}, "run_times": ["melt and quench on a learned NEP in LAMMPS, and an anneal on PET-MAD-S 1.6, 6 runs (100 atoms): 1,005 to 1,067 s each on 4 vCPUs (AMD EPYC).", "r²SCAN+rVV10 relaxation in VASP, 6 runs (100 atoms): 582 to 2,028 s each on 16 vCPUs (AMD EPYC, Intel Xeon).", "r²SCAN response to a field in VASP, 4 runs (100 atoms): 1,343 to 4,058 s each on 16 vCPUs (AMD EPYC, Intel Xeon).", "r²SCAN+rVV10 force constants in VASP, 4 runs (100 atoms): 549 to 784 s each on 16 vCPUs (AMD EPYC).", "r²SCAN+rVV10 elastic constants in VASP, 6 runs (100 atoms): 669 to 1,291 s each on 16 vCPUs (AMD EPYC, Intel Xeon).", "HSE06 levels in VASP, 4 runs (100 atoms): 179 to 266 s each on 16 vCPUs (AMD EPYC, Intel Xeon).", "r²SCAN optical spectrum in VASP, 4 runs (100 atoms): 446 to 829 s each on 16 vCPUs (AMD EPYC, Intel Xeon)."]}